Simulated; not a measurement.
{"formula": "K2AcPu3O12", "space_group": "C2/m", "property": "Bader charges", "method": {"name": "r²SCAN+U (U = 1 eV on Pu), with Bader's analysis of the density", "program": "our DFT code", "known_error": "In our tests on over 100 crystals, our DFT code's and VASP's mean charges of an element differed by 0.01 e in the median, and by about 0.3 e at most, in perchlorates, where our DFT code's match a calculation with all the electrons."}, "notes": ["Sites are numbered by element in the order of the structure's list, and are given only where an element's atoms differ by 0.05 e or more.", "A Bader charge is not an oxidation state: in a salt it's usually smaller, and in an alloy it also counts how the atoms share the space.", "Our own script averages the atoms' charges, and gives any maximum of the density on a bond between two like atoms of a non-metal or metalloid to those atoms.", "The values leave out spin–orbit coupling.", "The remaining notes are on the crystal's structure and ground state.", "With spin–orbit coupling a gap in r²SCAN+U is usually too narrow, so it needn't be nearer the real one than the gap without.", "r²SCAN+U can choose the wrong magnetic order, or give one to a crystal that really has none.", "With a U, an order of the f orbitals can distort a crystal far more than it really does."], "caution": "The crystal's structure or ground state is in some doubt; see the notes after the results.", "values": {"mean_charges_e": {"K": 0.91, "Ac": 2.36, "Pu": 2.72, "O": -1.03}, "charges_of_unlike_sites_e": {"Pu1": 2.76, "Pu2": 2.7, "O1": -0.91, "O2": -1.17, "O3": -1.12, "O4": -0.92}, "mean_basin_volumes_Å3": {"K": 22.8, "Ac": 20.7, "Pu": 14.0, "O": 16.3}}, "structure": {"cell": {"a": 12.001, "b": 8.027, "c": 7.117, "beta": 116.04}, "sites": [["K", "4i", 0.3843, 0, 0.6035], ["Ac", "2a", 0, 0, 0], ["Pu", "2c", 0, 0, 0.5], ["Pu", "4e", 0.25, 0.25, 0], ["O", "4i", 0.1384, 0, 0.4523], ["O", "4i", 0.2452, 0, 0.1115], ["O", "8j", 0.0676, 0.1774, 0.7379], ["O", "8j", 0.1503, 0.2966, 0.126]], "relaxed_in": "r²SCAN+U (U = 1 eV on Pu)", "starting_structure": "a calculated one from the Alexandria database"}, "ground_state": {"method": "r²SCAN+U", "program": "our DFT code", "energy_above_hull_meV_per_atom": 71, "magnetic_order": "ferrimagnetic", "kind_of_order_is_decided_in_this_method": false}, "notes_on_the_results": {"notes": ["The remaining notes are on the crystal's structure and ground state.", "The crystal's relaxation began in space group R-3m with 18 atoms in the primitive cell, and didn't keep that symmetry.", "The ground state's moments on plutonium are the spins alone, without the orbital moments that spin–orbit coupling brings. The real moments on plutonium, and their order, may be quite different, or they may vanish.", "The magnetic order is undecided, since the lowest states are too close to rank with confidence.", "The gap depends on the order: in r²SCAN+U and on the same k-points, another state, with opposed spins and no net moment, has a gap that is 0.12 eV wider."]}, "run_times": {"this_property": ["Our DFT code, r²SCAN+U single point with Bader charges (18 atoms, 144 k-points, spin-polarised): 98 s on 16 vCPUs (Intel Xeon)."]}}